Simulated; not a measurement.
{"formula": "C18H15FO", "space_group": "Pc", "property": "band gap under pressure", "method": {"name": "r²SCAN+rVV10, from cells of slightly less and more volume with the shape and atoms relaxed, at 0 K", "program": "dft", "known_error": "In our tests of r²SCAN on nine mostly stiff crystals without moments, the gap's dE/d ln V was on average 1.0 eV from the measured one and its dE/dP 7 meV per GPa, though a soft crystal's error per GPa can be many times that."}, "notes": ["Its molecules, chains or layers are only weakly bound to one another, so the modulus, and any slope per GPa, is rough.", "The remaining notes are on the crystal's structure and ground state.", "In a crystal of molecules, the gap in r²SCAN+rVV10 was typically 35 to 45% narrower than by G₀W₀ in our tests."], "caution": "Some of these results are doubtful; see the notes after them.", "structure": {"cell": {"a": 5.565, "b": 8.823, "c": 13.222, "beta": 100.02}, "sites": [["C", "2a", 0, 0.0185, 0], ["C", "2a", 0.0263, 0.1988, 0.3909], ["C", "2a", 0.111, 0.0558, 0.428], ["C", "2a", 0.1378, 0.2747, 0.3164], ["C", "2a", 0.2298, 0.3404, 0.2524], ["C", "2a", 0.2621, 0.3071, 0.688], ["C", "2a", 0.2941, 0.44, -0.0027], ["C", "2a", 0.3306, 0.1609, 0.7201], ["C", "2a", 0.3409, 0.4136, 0.1734], ["C", "2a", 0.4289, 0.4263, 0.7063], ["C", "2a", 0.5436, 0.316, 0.1405], ["C", "2a", 0.5481, 0.3696, 0.0319], ["C", "2a", 0.5666, 0.1318, 0.771], ["C", "2a", 0.6668, 0.396, 0.7556], ["C", "2a", 0.7343, 0.2495, 0.7878], ["C", "2a", 0.7214, 0.1907, 0.5007], ["C", "2a", 0.8058, 0.0488, 0.5366], ["C", "2a", 0.8298, 0.2656, 0.4282], ["H", "2a", 0.0666, 0.1284, 0.029], ["H", "2a", 0.0788, 0.3293, 0.6477], ["H", "2a", 0.1884, 0.3857, 0.9298], ["H", "2a", 0.1998, 0.0692, 0.7047], ["H", "2a", 0.2643, 0.0049, 0.4001], ["H", "2a", 0.3064, 0.4389, 0.4816], ["H", "2a", 0.5849, 0.2741, 0.9846], ["H", "2a", 0.5706, 0.2425, 0.5301], ["H", "2a", 0.6202, 0.0177, 0.796], ["H", "2a", 0.6947, 0.4519, 0.0327], ["H", "2a", 0.7192, 0.32, 0.1916], ["H", "2a", 0.7201, 0.0085, 0.0932], ["H", "2a", 0.7643, 0.3761, 0.4003], ["H", "2a", 0.8033, 0.4848, 0.7686], ["H", "2a", 0.9197, 0.2271, 0.8255], ["O", "2a", 0.1621, 0.4178, 0.0805], ["F", "2a", 0.4642, 0.1652, 0.1385]], "relaxed_in": "r²SCAN+rVV10", "starting_structure": "a measured one from the Crystallography Open Database"}, "values": {"gap_slope_with_pressure_meV_per_GPa": -75.3, "gap_slope_with_log_volume_eV": 0.87, "least_direct_gap_slope_with_log_volume_eV": 0.87, "hydrostatic_bulk_modulus_GPa": 11.5}, "ground_state": {"method": "r²SCAN+rVV10", "program": "dft", "energy_above_hull_meV_per_atom": 247, "band_gap_eV": 3.8, "magnetic_order": "none"}, "notes_on_the_results": {"notes": ["With 2% less and more volume (steps of 0.02 in ln V), and the shape and atoms relaxed, the pressure changes by +0.25 and −0.21 GPa, which is a bulk modulus of 11.5 GPa. Each 1% of volume changes a by 0.08%, b by 0.25% and c by 0.56%, and the angles too.", "The r²SCAN+rVV10 gap changes by −18 meV when squeezed and by +17 meV when stretched, so dE/d ln V is 0.87 eV and dE/dP is −75.3 meV per GPa.", "The gap stays direct, so the least direct gap has nearly the same slope.", "A slope of under 1 eV in the volume is within the method's error, so even its sign is unsure.", "The remaining notes are on the crystal's structure and ground state.", "Its volume ends 5% smaller than in the measured structure from which it began. The calculation leaves out thermal and zero-point expansion."]}, "run_times": {"this_property": ["r²SCAN+rVV10 relaxation in a fixed cell, 9 runs (70 atoms, 72 k-points): from 37 s (5 steps) to 7.4 min (10 steps) on 16 vCPUs, summing to 20 min.", "r²SCAN+rVV10 single point with band energies, 3 runs (70 atoms, 16 k-points): from 12 s (bands at 34 k-points) to 41 s (bands at 33 k-points) on 16 vCPUs, summing to 92 s.", "Together these used 5.8 vCPU-hours."]}}